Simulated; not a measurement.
{"formula": "Ni4InSb12", "space_group": "Im-3", "property": "electric field gradients and quadrupole couplings", "method": {"name": "r²SCAN", "program": "our DFT code", "known_error": "In our tests on 74 crystals, 83 quadrupole couplings of various elements lay typically 10% from the measured ones, and within 25% four times in five, though small ones can be far off."}, "notes": ["The gradients are for atoms at rest. Vzz is the tensor's principal value of largest size. A coupling is the size of eQVzz/h, for the isotope's tabulated quadrupole moment Q (Stone, IAEA, INDC(NDS)-0833, 2021).", "Spin–orbit coupling is left out, which can move the gradients at and beside In and Sb. In our tests it moved some heavy elements' by next to nothing, and Bi's in Bi₂Se₃ by over half.", "The gradient at Ni is less sure than the known error says. In our repeats of gradients over 0.3 × 10²¹ V/m² that passed our other checks, our DFT code's and VASP's sizes differed by over a quarter at 17 of 48 sites of Ni and 12 of 44 of Ir, against 4% of all others."], "caution": "Some of these results are doubtful; see the notes after them.", "structure": {"cell": {"a": 9.254}, "sites": [["Ni", "8c", 0.25, 0.25, 0.25], ["In", "2a", 0, 0, 0], ["Sb", "24g", 0, 0.1591, 0.3375]], "relaxed_in": "r²SCAN", "starting_structure": "a calculated one from the Alexandria database"}, "values": {"sites": {"Ni": {"Vzz_1e21_V_per_m2": -1.5, "asymmetry": 0.0, "isotope": "61Ni", "quadrupole_coupling_size_MHz": 5.89, "highest_NQR_line_MHz": 2.94}, "In": {"Vzz_1e21_V_per_m2": 0.0}, "Sb": {"Vzz_1e21_V_per_m2": -10.3, "asymmetry": 0.72, "Vzz_axis": "along ⟨100⟩", "isotope": "121Sb", "quadrupole_coupling_size_MHz": 135, "highest_NQR_line_MHz": 37.4}}}, "ground_state": {"method": "r²SCAN", "program": "our DFT code", "energy_above_hull_meV_per_atom": 62, "magnetic_order": "none"}, "notes_on_the_results": {"notes": ["By Löwdin's projections, Sb's p orbital along the axis of Vzz holds 1.18 electrons, and the two across it 1.05 each on average. These counts move charge from anions to cations, so they compare only between sites with like neighbours, and to about 0.03 electron. In our tests an imbalance of under 0.2 electron followed the gradient poorly.", "At Ni, a coarser mesh of k-points may change the gradient by up to a quarter, or by 0.04 × 10²¹ V/m² where it is small."]}, "run_times": {"this_property": ["Our DFT code, r²SCAN single point with electric field gradients (17 atoms, 8×8×8 k-mesh): 12 s on 16 vCPUs (Intel Xeon).", "Our DFT code, r²SCAN single point with electric field gradients (17 atoms, 6×6×6 k-mesh): 39 s on 4 vCPUs (Intel Xeon).", "Our DFT code, r²SCAN single point (17 atoms, 6×6×6 k-mesh): 49 s on 4 vCPUs (Intel Xeon).", "Together these used 9.1 vCPU-minutes."]}}